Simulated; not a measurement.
{"formula": "AgCuIn2Te4", "space_group": "I-4", "property": "phonon spectrum", "method": {"name": "harmonic phonons by finite displacements in r²SCAN+rVV10", "program": "The DFT code for the forces and phonopy 4.13 for the interpolation, with our own scripts for the force constants and sums", "known_error": "In our tests of r²SCAN on insulators without moments, the highest optical frequency at Γ, without any longitudinal shift, was typically 1.3% from the measured one (91 crystals) and the entropy at 298 K 1.2% (62), with nine in ten within about 6 and 4%, but one soft polar mode was 30% too low."}, "notes": ["The force constants are from frozen waves at 4 distinct wavevectors, on a superlattice that is at least 12 Å across.", "The LO–TO splitting is from Born charges and ε∞ found by perturbation theory with r²SCAN.", "The optical frequencies at Γ are without the shift of the longitudinal modes.", "The sums over the modes are given whether or not the crystal survives to each temperature, and leave out anharmonicity and thermal expansion.", "An instability between the calculated wavevectors could be missed, as could a weak one to a uniform strain.", "The Debye temperature is that of a Debye spectrum with the same mean frequency, and can lie far from the usual one, which rests on the sound waves.", "The dispersion's lines are in the reciprocal axes of the conventional cell, and run from Γ up to the wave that doubles the primitive cell. A point with * is interpolated, which is least sure for the lowest branches, and can make a real mode imaginary. At ζ = 0 the longitudinal modes have their shift for that direction.", "Wavevectors q are in the reciprocal axes of the conventional cell.", "The values leave out spin–orbit coupling.", "The remaining notes are on the crystal's structure and ground state.", "The ground state's two gaps alone don't show whether spin–orbit coupling has inverted the bands.", "r²SCAN+rVV10 puts Cu's and Ag's filled d levels too high, so such a compound's gap is typically 0.6 to 1.1 eV too narrow, and can close.", "With spin–orbit coupling a gap in r²SCAN+rVV10 is usually too narrow, unless the bands are inverted, so it needn't be nearer the real one than the gap without."], "structure": {"cell": {"a": 6.316, "c": 12.662}, "sites": [["Ag", "2a", 0, 0, 0], ["Cu", "2c", 0, 0.5, 0.25], ["In", "2b", 0, 0, 0.5], ["In", "2d", 0, 0.5, 0.75], ["Te", "8g", 0.2304, 0.2637, 0.1308]], "relaxed_in": "r²SCAN+rVV10", "starting_structure": "a calculated one from the Materials Project"}, "values": {"has_imaginary_modes": false, "highest_frequency_cm-1": 182, "optical_frequencies_at_gamma_cm-1": [37, 37, 50, 56, 56, 61, 117, 117, 124, 128, 128, 138, 153, 153, 156, 165, 165, 166, 170, 170, 175], "highest_longitudinal_frequency_at_gamma_cm-1": 182, "frequencies_at_zone_boundary_cm-1": {"q = (1/2, 1/2, 0)": [29, 30, 31, 34, 35, 39, 54, 57, 96, 99, 109, 114, 131, 140, 143, 153, 156, 157, 164, 166, 168, 168, 172, 177], "q = (0, 0, 1)": [32, 32, 37, 37, 40, 43, 43, 48, 80, 82, 121, 121, 135, 137, 143, 155, 155, 162, 164, 164, 168, 174, 174, 179], "q = (1/2, 0, 1/2)": [34, 36, 38, 44, 48, 50, 59, 60, 82, 88, 109, 115, 131, 134, 136, 152, 156, 159, 160, 169, 170, 173, 175, 178]}, "dispersion_cm-1": {"(ζ, 0, 0)": {"ζ = 0": [0, 0, 0, 37, 37, 50, 56, 56, 61, 117, 118, 124, 128, 128, 138, 153, 155, 156, 165, 166, 168, 170, 175, 178], "ζ = 1/4*": [21, 26, 39, 40, 42, 49, 53, 57, 62, 110, 111, 125, 129, 132, 134, 153, 155, 157, 162, 168, 170, 173, 174, 178], "ζ = 1/2*": [35, 36, 38, 40, 50, 53, 57, 59, 78, 97, 100, 121, 127, 135, 137, 152, 156, 158, 161, 169, 170, 174, 175, 177], "ζ = 3/4*": [35, 35, 37, 41, 45, 47, 49, 52, 83, 87, 109, 121, 130, 137, 141, 156, 158, 160, 162, 167, 169, 173, 175, 177], "ζ = 1": [32, 32, 37, 37, 40, 43, 43, 48, 80, 82, 121, 121, 135, 137, 143, 155, 155, 162, 164, 164, 168, 174, 174, 179]}, "(ζ, ζ, 0)": {"ζ = 0": [0, 0, 0, 37, 37, 50, 56, 56, 61, 117, 118, 124, 128, 128, 138, 153, 155, 156, 165, 166, 168, 170, 175, 178], "ζ = 1/8*": [13, 18, 31, 39, 41, 49, 54, 56, 62, 113, 115, 127, 127, 130, 136, 154, 155, 156, 164, 166, 169, 171, 174, 178], "ζ = 1/4*": [23, 33, 38, 40, 45, 50, 55, 58, 61, 108, 112, 121, 130, 134, 135, 154, 156, 157, 162, 167, 169, 173, 174, 177], "ζ = 3/8*": [30, 33, 33, 37, 42, 44, 50, 57, 81, 106, 112, 113, 131, 138, 140, 154, 156, 158, 162, 167, 169, 171, 173, 176], "ζ = 1/2": [29, 30, 31, 34, 35, 39, 54, 57, 96, 99, 109, 114, 131, 140, 143, 153, 156, 157, 164, 166, 168, 168, 172, 177]}, "(0, 0, ζ)": {"ζ = 0": [0, 0, 0, 37, 37, 51, 56, 56, 61, 117, 117, 124, 128, 130, 138, 153, 153, 162, 165, 165, 168, 170, 170, 182], "ζ = 1/4*": [11, 11, 21, 38, 38, 49, 54, 54, 59, 118, 118, 123, 126, 129, 141, 154, 154, 162, 165, 165, 168, 170, 170, 181], "ζ = 1/2*": [22, 22, 38, 38, 42, 46, 50, 50, 55, 111, 119, 119, 129, 132, 143, 154, 154, 163, 164, 164, 167, 172, 172, 181], "ζ = 3/4*": [29, 29, 37, 37, 41, 45, 45, 50, 63, 97, 121, 121, 133, 135, 143, 155, 155, 163, 164, 164, 168, 173, 173, 180], "ζ = 1": [32, 32, 37, 37, 40, 43, 43, 48, 80, 82, 121, 121, 135, 137, 143, 155, 155, 162, 164, 164, 168, 174, 174, 179]}}, "density_of_states": {"bin_width_cm-1": 10, "percent_of_modes": [0, 0, 2, 12, 10, 8, 1, 1, 1, 2, 5, 5, 2, 10, 1, 12, 13, 13, 0]}, "mean_frequency_cm-1": 110, "mean_frequency_by_element_cm-1": {"Ag": 82, "Cu": 121, "In": 115, "Te": 112}, "debye_temperature_of_the_mean_frequency_K": 211, "widest_gap_cm-1": 8, "branch_groups": [{"branches": 15, "range_cm-1": [0, 144], "kinetic_energy_percent": {"Te": 52, "In": 20, "Ag": 19}}, {"branches": 9, "range_cm-1": [152, 182], "kinetic_energy_percent": {"Te": 47, "In": 34, "Cu": 18}}], "zero_point_energy_meV_per_atom": 20.4, "vibrational_free_energy_meV_per_atom": {"50 K": 19, "100 K": 11, "200 K": -19, "298 K": -61, "600 K": -232, "1000 K": -519}, "vibrational_entropy_J_per_K_mol_atoms": {"50 K": 9.2, "100 K": 20.5, "200 K": 35.7, "298 K": 45.3, "600 K": 62.4, "1000 K": 75.1}, "isochoric_heat_capacity_J_per_K_mol_atoms": {"50 K": 12.3, "100 K": 19.8, "200 K": 23.4, "298 K": 24.2, "600 K": 24.8, "1000 K": 24.9}, "isochoric_specific_heat_at_298_K_J_per_g_K": 0.213, "mean_on_site_force_constant_N_per_m": {"Ag": 55, "Cu": 63, "In": 112, "Te": 115}, "rms_displacement_along_one_axis_at_298_K_Å": {"Ag": 0.165, "Cu": 0.147, "In": 0.129, "Te": 0.123}, "rms_displacement_along_one_axis_at_0_K_Å": {"Ag": 0.052, "Cu": 0.054, "In": 0.044, "Te": 0.041}, "rms_displacement_by_axis_at_298_K_Å": {"Ag": {"c": 0.161, "perpendicular to c": 0.167}, "Cu": {"c": 0.144, "perpendicular to c": 0.148}, "In": {"c": 0.127, "perpendicular to c": 0.13}, "Te": {"c": 0.124, "perpendicular to c": 0.123}}}, "ground_state": {"method": "r²SCAN+rVV10", "program": "dft", "energy_above_hull_meV_per_atom": 3, "magnetic_order": "none"}, "notes_on_the_results": {"notes": ["The zone's boundary is listed only where a wave doubles the cell. The softest mode there has 47% of its kinetic energy on Te, 33% on Ag and 16% on In, and moves the atoms mostly perpendicular to c. Ag moves furthest."]}, "run_times": {"this_property": ["r²SCAN+rVV10 single point (8 atoms, 256 k-points): 40 s on 4 vCPUs (AMD EPYC).", "r²SCAN+rVV10 single point, 58 runs: from 18 s (8 atoms, 256 k-points) to 54 s (16 atoms, 128 k-points) on 16 vCPUs (AMD EPYC), summing to 37 min.", "r²SCAN DFPT permittivity and Born charges with their ground state (8 atoms, 144 k-points, further k-points of its own for the field's response): 2.1 min on 16 vCPUs (AMD EPYC).", "phonopy, phonon spectrum and thermal properties from given force constants (8 atoms): 2 s on 4 vCPUs (Intel Xeon).", "phonopy, phonon density of states from given force constants (8 atoms): 1 s on 4 vCPUs (Intel Xeon).", "phonopy, phonon dispersion from given force constants (8 atoms): 1 s on 4 vCPUs (Intel Xeon).", "Together these used 11 vCPU-hours."]}}